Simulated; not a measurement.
{"fragment": "CN", "formula": "CN", "face": "RuAl(110)", "about": "Part of a network of reactions for the thermal atomic layer deposition of RuAl on itself. The slab was cut from the crystal at rev-vdW-DF2's lattice (a = 2.993 Å), and is 6.3 Å thick, with its lowest 50% of atoms held and Al and Ru outermost. In rev-vdW-DF2 its surface energy is 42% above that of the lowest face that was tried, (100), at chemical potentials midway between those of the film's equilibria with its two neighbouring solids. In rev-vdW-DF2's tests of this slab with Cl, CO and an adatom, a finer k-mesh than the energies' moved an energy of adsorption by up to 0.007 eV (0.4%), a wider cell (where the site was the same) by 0.01 eV (0.6%), and more held layers by 0.05 eV (2.7%), where the percentages are of those energies' mean size. The clean slab has no moment in rev-vdW-DF2, but r²SCAN+rVV10 has a magnetic state that is 1 meV an atom lower, which isn't used.", "method": "Plane-wave PAW DFT. rev-vdW-DF2 made the structures and vibrations, from starts that learned potentials proposed, and r²SCAN+rVV10, optB88-vdW and RPBE are single points on those structures. optB88-vdW is close kin to rev-vdW-DF2, so their agreement shows little, and RPBE has no dispersion, so it binds large fragments too weakly. A star marks what is adsorbed. Each fragment is alone in its cell on a clean face, where a film that grows is crowded and rough. Energies are electronic, with no zero-point energy unless they say so. The slab is Al32Ru32, with its lowest 32 atoms held, in a cell of 1.01 nm² by 22.5 Å, with a dipole correction. Its k-mesh is 2×2 shifted for structures and 3×3 for energies, which are extrapolated from a Gaussian smearing of 0.2 eV. Each energy had a search for lower electronic states. rev-vdW-DF2's also tested for a magnet, and the other methods have spin only where it found one. Free molecules and solids were relaxed in rev-vdW-DF2 too, in cells and meshes of their own, and each method has one cutoff for them and the slab. Atoms count as bonded within 1.22 times the sum of their covalent radii plus 0.1 Å, and hollows of different stacking aren't told apart. Wavenumbers are with the slab held still, so by the reduced mass the stretch of a bond to one of its atoms is too low, by up to about half where that atom is much the lighter.", "search": "The learned potential PET-MAD relaxed 40 starts, which were made by docking it at random sites. It then tried 16 changes to the lowest. Another learned potential relaxed 48 more starts. DFT relaxed 5 of the proposed structures.", "known_errors": ["Against 9 binding energies of H, O and small molecules on Ru, Rh and Ir, derived from measurements, the mean absolute error was 0.33 eV (29% of the mean size) in rev-vdW-DF2, 0.49 (43%) in r²SCAN+rVV10, 0.33 (29%) in optB88-vdW and 0.29 (25%) in RPBE. In rev-vdW-DF2, all of them were too strong. RPBE's error is mostly that of NH₃ and two alkanes, which it binds too weakly or not at all. In rev-vdW-DF2, 7 differences between them of over 0.2 eV (0.61 on average) were 25% off, and 100% had the right sign. So rev-vdW-DF2 missed our pass mark (0.2 eV and 25%, with differences under 50% off and 85% right in sign). Trends between faces are barely tested. No measured case had a halogen, a precursor or a large ligand, or was on Mo or a compound.", "A random 75 early fragments were searched again, about three times as hard and from another seed. In rev-vdW-DF2 that found a state over 0.1 eV lower (3% of a mean formation energy) in 6 of them, by at most 0.8 eV. The larger ones among them had had about 50 to 65 starts on PET-MAD, where later ones have 112."], "formation_energy_eV": {"reaction": "CH4(g) + NH3(g) → CN* + 3.5 H2(g)", "rev-vdW-DF2": 1.73, "r²SCAN+rVV10": 1.86, "optB88-vdW": 1.71, "RPBE": 2.37, "range": "0.66 eV, 34% of their mean size (0.15 eV without RPBE)", "signs": "agree"}, "in_rev-vdW-DF2": {"bonded": "C to 2 Al and 1 Ru; N to 2 Al and 1 Ru", "bonds_to_the_slab_Å": {"C1–Ru(s)": [1.92], "C1–Al(s)": [2.22, 2.22], "N2–Ru(s)": [2.08], "N2–Al(s)": [2.29, 2.29]}, "own_bonds_Å": {"C1–N2": 1.24}, "bader_charge_e": -1.24, "bader_charges_e": {"C1": 0.16, "N2": -1.4}, "work_function_eV": {"clean": 4.91, "with_it": 5.07}, "d_band_centre_of_the_bonded_atoms_when_clean_eV": -0.83, "largest_move_of_a_slab_atom_Å": 0.12, "wavenumbers_cm-1": "152 283 396 440 478 1560", "poses_and_their_eV_above_it_on_the_structures_mesh": [["C to 2 Al and 1 Ru; N to 2 Al and 1 Ru", 0.0], ["C to 1 Al and 2 Ru; N to 1 Al and 2 Ru", 0.06], ["C to 2 Ru; N to 1 Ru", 0.08], ["C to 1 Al and 2 Ru; N to 1 Al and 1 Ru", 0.11]], "structure_Å": "C1 0.00 0.00 1.32; N2 -1.01 0.71 1.47; Al(s) 0.39 1.69 -0.06; Al(s) -1.46 -0.93 -0.06; Ru(s) 1.20 -0.85 0.08; Ru(s) -2.27 1.61 0.07"}, "run_times": ["a search for a fragment's poses with the learned potential PET-MAD (66 atoms): 108 s on 16 vCPUs (Intel Xeon).", "relaxations with a learned potential, and not DFT (66 atoms): 7 s on one shared H100.", "rev-vdW-DF2 relaxation of a slab, 6 runs (64 to 66 atoms): 22 to 103 s each on 16 vCPUs (AMD EPYC, Intel Xeon).", "rev-vdW-DF2 single point on a slab, with a search for lower electronic states, 4 runs (64 to 66 atoms): 40 to 566 s each on 16 vCPUs (Intel Xeon).", "r²SCAN+rVV10 single point on a slab, with a search for lower electronic states, 2 runs (64 to 66 atoms): 60 to 135 s each on 16 vCPUs (AMD EPYC, Intel Xeon).", "optB88-vdW single point on a slab, with a search for lower electronic states, 2 runs (64 to 66 atoms): 42 to 61 s each on 16 vCPUs (Intel Xeon).", "RPBE single point on a slab, with a search for lower electronic states, 2 runs (64 to 66 atoms): 22 to 34 s each on 16 vCPUs (Intel Xeon).", "rev-vdW-DF2 force constants of an adsorbate by finite differences in the DFT code (66 atoms): 236 s on 16 vCPUs (Intel Xeon)."]}